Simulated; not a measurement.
{"formula": "LaPt2CuZn", "space_group": "I-4m2", "property": "orbital make-up of the electronic states", "method": {"name": "r²SCAN, with Löwdin's projections of the states", "program": "our DFT code", "known_error": "In our tests on 61 crystals, our DFT code and VASP agreed within 0.05 eV on a centre and 1 point on a share nine times in ten, but another choice of orbitals often changes a share by 10 to 60% of itself, and typically moves a centre by 0.1 eV, or by 0.3 for an early metal's d and 0.7 for a metal's p."}, "notes": ["Our DFT code projects the states on free atoms' orbitals, made orthogonal by Löwdin's method, and our own script averages over energy, so counts and shares are approximate.", "A shell's centre is the mean energy of the middle 80% of its filled states, over all its element's atoms, and its marks are the means around their 10% and 90% points. Its count includes its share of the bonds, so a formally empty shell has one too.", "In our tests against measurement (in arXiv:1505.05245 and arXiv:2007.11150), r²SCAN put the d states of Zn and Cd 1.6 to 3.2 eV too high.", "Energies are from the Fermi level, and states are counted down to −12 eV, or −17 for La 5d and Zn 3d. A shell may have gaps between its marks, so its centre is a mean and needn't be a level. Weight in a distant band can pull a mark far out, and the centre too.", "Densities of states are of both spins, and are converged to about 5%, except beside narrow peaks and in dips. Those at the Fermi level are averaged over about 0.1 eV, so beside a steep edge they take in its tail.", "The d shell of La is wide enough to take in part of the neighbours' states, so its weight in the filled states and at the Fermi level can be too high.", "The f shell of La is empty in the free atom, so its count is mixed in from other states, and its weight in the filled states and at the Fermi level depends much on the projection.", "These states are calculated without spin–orbit coupling, which would split Pt 5d."], "caution": "Some of these results are doubtful; see the notes after them.", "values": {"filled_shells": {"La 5d": {"electrons_per_atom": 2.1, "centre_eV": -3.13, "lower_mark_eV": -5.8, "upper_mark_eV": -0.5}, "La 4f": {"electrons_per_atom": 0.2, "centre_eV": -2.52, "lower_mark_eV": -4.5, "upper_mark_eV": -0.4}, "Pt 5d": {"electrons_per_atom": 9.1, "centre_eV": -3.4, "lower_mark_eV": -4.9, "upper_mark_eV": -1.6}, "Cu 3d": {"electrons_per_atom": 9.8, "centre_eV": -2.64, "lower_mark_eV": -4.1, "upper_mark_eV": -1.5}, "Zn 3d": {"electrons_per_atom": 10.0, "centre_eV": -7.36, "lower_mark_eV": -7.5, "upper_mark_eV": -6.7}}, "states_at_the_fermi_level_per_eV_per_atom": 0.43, "mean_states_per_eV_per_atom_in_ranges_from_the_fermi_level": {"−1.5 to 0 eV": 0.52, "−0.3 to 0 eV": 0.37, "0 to 0.3 eV": 0.45, "0 to 1.5 eV": 0.54}, "shares_at_the_fermi_level_percent": {"La 5d": 26, "Pt 5d": 22, "Cu 3d": 6, "La 4f": 3, "the rest": 41}, "states_at_the_fermi_level_per_eV_per_atom_of_its_element": {"La 5d": 0.57, "La 4f": 0.065, "Pt 5d": 0.24, "Cu 3d": 0.14, "Zn 3d": 0.01}}, "structure": {"cell": {"a": 4.025, "c": 11.692}, "sites": [["La", "2a", 0, 0, 0], ["Pt", "4e", 0, 0, 0.3855], ["Cu", "2c", 0, 0.5, 0.25], ["Zn", "2d", 0, 0.5, 0.75]], "relaxed_in": "r²SCAN", "starting_structure": "a calculated one from the Alexandria database"}, "ground_state": {"method": "r²SCAN", "program": "our DFT code", "energy_above_hull_meV_per_atom": 56, "magnetic_order": "none"}, "notes_on_the_results": {"notes": ["Within 1.5 eV of the Fermi level the density of states, per eV and atom and averaged over about 0.1 eV, is highest (2.13) at the lower end of that range. Within 1.5 eV of the Fermi level it is lowest (0.32) at −0.65 eV.", "The rest of the states lies in shells that aren't named, such as most elements' outer s, or in no orbital, as between the atoms. At the Fermi level it is so large that the named shells are a poor description. Most metals' empty p shells aren't projected on, so their neighbours' counts and shares take in part of that weight."]}, "run_times": {"this_property": ["Our DFT code, r²SCAN single point with density of states (5 atoms, 9×9×9 k-mesh, 17×17×17 k-mesh for the density of states): 63 s on 4 vCPUs (AMD EPYC)."]}}